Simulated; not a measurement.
{"formula": "La3NiGe2", "space_group": "Pnma", "property": "electric field gradients and quadrupole couplings", "method": {"name": "r²SCAN", "program": "our DFT code", "known_error": "In our tests on 74 crystals, none a known magnet or with a U, 83 quadrupole couplings lay typically 10% from the measured ones, but small ones can be far off, and in four salts with nearly degenerate d orbitals Fe's Mössbauer splittings were mostly 1.6 to 3 times too large."}, "notes": ["The gradients are for atoms at rest. Vzz is the tensor's principal value of largest size. A coupling is the size of eQVzz/h, for the isotope's tabulated quadrupole moment Q (Stone, IAEA, INDC(NDS)-0833, 2021). A site's number counts its element's sites in the structure's order.", "The gradient at Ni is less sure than the known error says. In our repeats of gradients over 0.3 × 10²¹ V/m² that passed our other checks, our DFT code's and VASP's sizes differed by over a quarter at 17 of 48 sites of Ni and 12 of 44 of Ir, against 4% of all others.", "The gradients are those of the magnetic state, whose order, uneven filling of the orbitals or slight distortion can give a site a gradient or an asymmetry that the structure's symmetry forbids. Where it makes a site's atoms differ, the largest is given. An NQR line leaves out the hyperfine field of that order, which would split it."], "caution": "Some of these results are doubtful; see the notes after them.", "structure": {"cell": {"a": 12.073, "b": 4.361, "c": 12.002}, "sites": [["La", "4c", 0.0627, 0.25, 0.1274], ["La", "4c", 0.2179, 0.25, 0.8041], ["La", "4c", 0.3848, 0.25, 0.0538], ["Ni", "4c", 0.1267, 0.25, 0.3657], ["Ge", "4c", 0.2995, 0.25, 0.4922], ["Ge", "4c", 0.4741, 0.25, 0.8107]], "relaxed_in": "r²SCAN", "starting_structure": "a calculated one from the Open Quantum Materials Database"}, "values": {"sites": {"La1": {"Vzz_1e21_V_per_m2": 8.43, "asymmetry": 0.23, "Vzz_axis": "at 49° to its shortest bond (to Ni)", "isotope": "139La", "quadrupole_coupling_size_MHz": 42.0, "highest_NQR_line_MHz": 8.95}, "La2": {"Vzz_1e21_V_per_m2": -7.29, "asymmetry": 0.52, "Vzz_axis": "towards a neighbouring Ge", "isotope": "139La", "quadrupole_coupling_size_MHz": 36.3, "highest_NQR_line_MHz": 7.56}, "La3": {"Vzz_1e21_V_per_m2": 13.1, "asymmetry": 0.03, "Vzz_axis": "at 70° to its shortest bond (to Ni)", "isotope": "139La", "quadrupole_coupling_size_MHz": 65.1, "highest_NQR_line_MHz": 14.0}, "Ni": {"Vzz_1e21_V_per_m2": 8.22, "asymmetry": 0.42, "isotope": "61Ni", "quadrupole_coupling_size_MHz": 32.2, "highest_NQR_line_MHz": 16.6}, "Ge1": {"Vzz_1e21_V_per_m2": -5.74, "asymmetry": 0.36, "isotope": "73Ge", "quadrupole_coupling_size_MHz": 27.2, "highest_NQR_line_MHz": 4.49}, "Ge2": {"Vzz_1e21_V_per_m2": 4.16, "asymmetry": 0.45, "isotope": "73Ge", "quadrupole_coupling_size_MHz": 19.7, "highest_NQR_line_MHz": 3.23}}}, "ground_state": {"method": "r²SCAN", "program": "our DFT code", "energy_above_hull_meV_per_atom": 2, "magnetic_order": "ferromagnetic", "kind_of_order_is_decided_in_this_method": false}, "notes_on_the_results": {"notes": ["At Ni, Ge1 and Ge2, a coarser mesh of k-points may change the gradient by up to a quarter, or by 0.04 × 10²¹ V/m² where it is small.", "The remaining notes are on the crystal's structure and ground state.", "The magnetic order is undecided, since a rougher run with opposed spins, which are slight within the atomic spheres, ended near or below parallel spins and wasn't followed up. DFT often gives a metal weak moments that the real one lacks, so this one's may not be real."]}, "run_times": {"this_property": ["Our DFT code, r²SCAN single point with electric field gradients, 2 runs (24 atoms, spin-polarised): 2.7 min (144 k-points) and 2.8 min (288 k-points) on 16 vCPUs (AMD EPYC)."]}}